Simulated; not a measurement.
{"formula": "C12H15ClN4O8", "space_group": "P-1", "property": "relaxed structure and formation energy", "method": {"name": "r²SCAN+rVV10", "program": "dft", "known_error": "On molecular and organic crystals with hydrogen in our tests, none with a Hubbard U, it put 14 formation energies 0.1 eV per atom below their measured enthalpies, and made volumes 5% too small, on average. Its competing phases and elements may have used any of our builds. Put on one zero, their energies agreed within 0.13 meV per atom in nine of ten, but about one magnetic run in fifty ended in another state."}, "notes": ["The hull is built from a list of measured and predicted phases of these elements, in the same method. Most of those were relaxed by a learned potential and then loosely by DFT, which in a few left the potential's cell as it was.", "The formation energy leaves out zero-point energy, which matters with so much hydrogen, and in our tests those of compounds rich in N–H bonds lay 0.06 to 0.19 eV per atom below their measured enthalpies.", "The cohesive energy is relative to free atoms, and not to free molecules.", "An organic compound can lie far above the hull and still keep, since its bonds change only over high barriers.", "The groups are judged by their atoms' distances, and leave out bonds to metals.", "A label such as C1 counts that element's sites, in the structure's order.", "The formation energy is relative to graphite, H₂ molecules, O₂ molecules, N₂ molecules and Cl₂ molecules.", "Our list of phases has no other structure of this formula, so none was compared.", "In a crystal of molecules, the gap in r²SCAN+rVV10 was typically 35 to 45% narrower than by G₀W₀ in our tests."], "structure": {"cell": {"a": 8.071, "b": 9.003, "c": 9.904, "alpha": 94.71, "beta": 94.71, "gamma": 89.18}, "sites": [["C", "2i", 0.0718, 0.3804, 0.2665], ["C", "2i", 0.099, 0.5761, 0.6936], ["C", "2i", 0.1303, 0.859, 0.2073], ["C", "2i", 0.1698, 0.9093, 0.3507], ["C", "2i", 0.2229, 0.9416, 0.1169], ["C", "2i", 0.2321, 0.498, 0.9121], ["C", "2i", 0.2867, 0.0166, 0.3944], ["C", "2i", 0.317, 0.3682, 0.9786], ["C", "2i", 0.3286, 0.3936, 0.6977], ["C", "2i", 0.3398, 0.047, 0.1614], ["C", "2i", 0.3714, 0.0842, 0.3002], ["C", "2i", 0.4095, 0.2689, 0.7733], ["H", "2i", 0.0812, 0.3721, 0.1574], ["H", "2i", 0.1019, 0.2725, 0.3042], ["H", "2i", 0.097, 0.5434, 0.5851], ["H", "2i", 0.0939, 0.3639, 0.7647], ["H", "2i", 0.1235, 0.5363, 0.9642], ["H", "2i", 0.1797, 0.6726, 0.7156], ["H", "2i", 0.2288, 0.2762, 0.9783], ["H", "2i", 0.2877, 0.3547, 0.5938], ["H", "2i", 0.3089, 0.049, 0.5017], ["H", "2i", 0.3172, 0.5912, 0.913], ["H", "2i", 0.3253, 0.1736, 0.7697], ["H", "2i", 0.3608, 0.4048, 0.0829], ["H", "2i", 0.4064, 0.1012, 0.0891], ["H", "2i", 0.412, 0.4875, 0.6972], ["H", "2i", 0.4781, 0.7664, 0.2745], ["O", "2i", 0.0348, 0.7557, 0.1652], ["O", "2i", 0.0363, 0.2319, 0.5739], ["O", "2i", 0.0623, 0.8537, 0.9239], ["O", "2i", 0.1323, 0.887, 0.5759], ["O", "2i", 0.2893, 0.969, 0.8989], ["O", "2i", 0.4585, 0.3177, 0.9111], ["O", "2i", 0.4531, 0.732, 0.7429], ["O", "2i", 0.4801, 0.7696, 0.5322], ["N", "2i", 0.0842, 0.8505, 0.4567], ["N", "2i", 0.1788, 0.4513, 0.7665], ["N", "2i", 0.1899, 0.9186, 0.9706], ["N", "2i", 0.4872, 0.201, 0.3449], ["Cl", "2i", 0.2326, 0.5065, 0.3413]], "relaxed_in": "r²SCAN+rVV10", "before_relaxation": {"source": "a measured one from the Crystallography Open Database", "space_group": "P-1", "cell": {"a": 8.206, "b": 9.307, "c": 10.29, "alpha": 93.95, "beta": 95.28, "gamma": 90.38}, "sites": [["C", "2i", 0.0592, 0.385, 0.2678], ["C", "2i", 0.1068, 0.5703, 0.6958], ["C", "2i", 0.1275, 0.8591, 0.2144], ["C", "2i", 0.1667, 0.9084, 0.3505], ["C", "2i", 0.2198, 0.9381, 0.1276], ["C", "2i", 0.2318, 0.4915, 0.9085], ["C", "2i", 0.28, 0.0165, 0.3933], ["C", "2i", 0.3138, 0.3662, 0.9739], ["C", "2i", 0.3282, 0.3933, 0.7038], ["C", "2i", 0.3325, 0.0451, 0.1696], ["C", "2i", 0.3613, 0.0836, 0.302], ["C", "2i", 0.4054, 0.2731, 0.7783], ["H", "2i", 0.069, 0.379, 0.178], ["H", "2i", 0.087, 0.292, 0.291], ["H", "2i", 0.102, 0.544, 0.613], ["H", "2i", 0.106, 0.375, 0.757], ["H", "2i", 0.135, 0.523, 0.952], ["H", "2i", 0.178, 0.65, 0.714], ["H", "2i", 0.241, 0.285, 0.968], ["H", "2i", 0.286, 0.354, 0.617], ["H", "2i", 0.299, 0.041, 0.472], ["H", "2i", 0.3, 0.576, 0.903], ["H", "2i", 0.331, 0.189, 0.769], ["H", "2i", 0.355, 0.399, 0.065], ["H", "2i", 0.386, 0.087, 0.11], ["H", "2i", 0.401, 0.476, 0.707], ["H", "2i", 0.496, 0.759, 0.257], ["O", "2i", 0.0317, 0.7576, 0.1733], ["O", "2i", 0.0347, 0.2318, 0.5749], ["O", "2i", 0.0693, 0.8444, 0.9397], ["O", "2i", 0.1342, 0.8801, 0.5678], ["O", "2i", 0.2896, 0.953, 0.9174], ["O", "2i", 0.4535, 0.3206, 0.9111], ["O", "2i", 0.4665, 0.7334, 0.739], ["O", "2i", 0.4943, 0.7698, 0.5366], ["N", "2i", 0.0845, 0.8477, 0.4541], ["N", "2i", 0.1804, 0.4481, 0.7673], ["N", "2i", 0.1924, 0.9069, 0.9862], ["N", "2i", 0.475, 0.2006, 0.3456], ["Cl", "2i", 0.2201, 0.5039, 0.3392]]}}, "values": {"formation_energy_eV_per_atom": -0.232, "energy_above_hull_meV_per_atom": 480, "cohesive_energy_eV_per_atom": 4.5, "band_gap_eV": 2.25, "gap_is_direct": false, "least_direct_gap_eV": 2.32, "density_g_per_cm3": 1.76, "volume_Å3_per_atom": 8.94, "magnetic_order": "none", "covalent_groups_of_non_metals_per_formula_unit": {"C6H13ClNO": 1, "C6H2N3O7": 1}, "dimensions_of_bonding": 0, "is_polar": false, "nearest_neighbours_Å": {"H–N": 1.05, "C–H": 1.08, "O–N": 1.23, "C–O": 1.24, "C–C": 1.37, "C–Cl": 1.81}, "neighbours": {"C1": "2 H at 1.09 Å (109° apart), 1 C at 1.50 Å and 1 Cl at 1.81 Å (C–C–Cl 114°)", "C2, C6 and C9": "2 H at 1.09 Å (108 to 109° apart), 1 N at 1.50 Å and 1 C at 1.50 to 1.52 Å (N–C–C 110 to 115°)", "C3": "1 O at 1.24 Å and 2 C at 1.46 and 1.47 Å", "C4, C5 and C11": "2 C at 1.37 to 1.47 Å and 1 N at 1.44 to 1.45 Å", "C7 and C10": "1 H at 1.08 Å and 2 C at 1.37 to 1.39 Å (C–C–C 119 to 120°)", "C8 and C12": "2 H at 1.09 to 1.10 Å (109 to 110° apart), 1 O at 1.42 to 1.43 Å and 1 C at 1.51 to 1.52 Å (O–C–C 111°)", "H1, H2, H3, H5, H6, H7, H8, H9, H10, H11, H12, H13, H14 and H15": "1 C at 1.08 to 1.10 Å", "H4": "1 N at 1.05 Å, facing 1 O at 1.73 Å (N–H···O 155°)", "O1": "1 C at 1.24 Å", "O2, O3, O4, O5, O7 and O8": "1 N at 1.23 Å", "O6": "2 C at 1.42 and 1.43 Å (110° apart)", "N1, N3 and N4": "2 O at 1.23 Å (122 to 124° apart) and 1 C at 1.44 to 1.45 Å", "N2": "1 H at 1.05 Å and 3 C at 1.50 Å", "Cl": "1 C at 1.81 Å"}, "lowest_mixture_of_other_formulas": [{"formula": "NH4HCO3", "space_group": "Pccn", "share_of_atoms": 0.5, "formation_energy_eV_per_atom": -0.965, "structure_is_from": "the Materials Project"}, {"formula": "C", "share_of_atoms": 0.212}, {"formula": "NH4Cl", "space_group": "P-43m", "share_of_atoms": 0.15, "formation_energy_eV_per_atom": -0.706, "structure_is_from": "the Materials Project"}, {"formula": "C3H3O3N3", "space_group": "C2/c", "share_of_atoms": 0.1, "formation_energy_eV_per_atom": -0.711, "structure_is_from": "the Materials Project"}, {"formula": "CO2", "space_group": "Pa-3", "share_of_atoms": 0.037, "formation_energy_eV_per_atom": -1.384, "structure_is_from": "the Materials Project"}], "energy_above_that_mixture_meV_per_atom": 480}, "measured": ["Measured at an unlisted temperature: a = 8.206 Å, b = 9.307 Å, c = 10.290 Å, α = 93.95°, β = 95.28° and γ = 90.38° (Kant et al., Acta Crystallographica E, 2009; COD 2223449). The relaxed volume is 8.4% smaller. In the measured cell, the relaxed fractional coordinates put every atom but H within 0.25 Å of its measured place, and every H within 0.32 Å. A measured place of H is often rough, above all where it was found with X-rays, which hardly see H and put it too near the atom that it is bonded to."], "notes_on_the_results": {"notes": ["DFT reaches this structure both by itself and after a learned potential has taken the relaxation's first steps. No distortion of lower symmetry was looked for, except any that an order of spins or orbitals brings, so the crystal may be unstable against one.", "Its volume ends 8% smaller than in the measured structure from which it began. The calculation leaves out thermal and zero-point expansion.", "The strongest bonds, judged by their lengths, form separate C₆H₁₃ONCl and C₆H₂O₇N₃ groups, and the shortest contact between those is H–O at 1.73 Å. Between atoms other than H it is O–N at 2.72 Å.", "No moments survive from a start with parallel spins.", "The band gap is indirect, from the zone-boundary point k = (0.5, 0.5, 0) to the zone-boundary point k = (0, 0, 0.5). The least direct gap lies at the zone-boundary point k = (0.5, 0.5, 0). Here k is in the reciprocal axes of the conventional cell."]}, "run_times": {"relaxation_and_ground_state": ["The learned potential PET-MAD, first guess at the structure, which DFT may not use (80 atoms): 47 s on 4 vCPUs (AMD EPYC).", "r²SCAN+rVV10 single point, 2 runs (80 atoms, 18 k-points, spin-polarised): 16 to 17 s each on 16 vCPUs (Intel Xeon).", "r²SCAN+rVV10 relaxation, 4 runs (80 atoms): from 7 s (12 k-points, 3 steps) to 40 s (18 k-points, 13 steps) on 16 vCPUs, summing to 89 s.", "r²SCAN+rVV10 single point with band energies, 3 runs (80 atoms, 18 k-points): from 12 s (bands at 15 k-points) to 40 s (bands at 70 k-points) on 16 vCPUs (Intel Xeon), summing to 68 s.", "Together these used 54 vCPU-minutes."]}}